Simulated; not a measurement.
{"formula": "RaNi3V2O8(OH)2", "space_group": "R-3m", "property": "orbital make-up of the electronic states", "method": {"name": "r²SCAN+U (U = 2.4 eV on Ni and 1 eV on V), with Löwdin's projections of the states", "program": "our DFT code", "known_error": "In our tests on eleven compounds of Cr to Ni, VASP's U, which acts on other orbitals than our DFT code's, gave the d states 1 to 9 points more of the valence edge, in one made the lowest empty state another band's, and moved the d states' centre up by up to 0.4 eV and the anion's p down by up to 0.6 in the five where those were compared, while another choice of orbitals often changes a share by 10 to 60% of itself."}, "notes": ["Our DFT code projects the states on free atoms' orbitals, made orthogonal by Löwdin's method, and our own script averages over energy, so counts and shares are approximate.", "A shell's centre is the mean energy of the middle 80% of its filled states, over all its element's atoms, and its marks are the means around their 10% and 90% points. Its count includes its share of the bonds, so a formally empty shell has one too.", "What a shell has below the lowest energy that is counted, as in the 2s bands of N, O and F, is left out, so its count can be short.", "Energies are from the valence-band top, and states are counted down to −12 eV. A shell may have gaps between its marks, so its centre is a mean and needn't be a level. Weight in a distant band can pull a mark far out, and the centre too.", "The U lowers the filled states of the shell that it acts on and raises the empty ones, so these figures depend on its size.", "The shares of the highest filled and the lowest empty state are means over any states that are degenerate with them. Those within 0.3 eV can differ, since a flatter band nearby can outweigh that state.", "The rest of the states lies in shells that aren't named, such as most elements' outer s, or in no orbital, as between the atoms. Most metals' empty p shells aren't projected on, so their neighbours' counts and shares take in part of that weight.", "The empty d shell of Ra is projected on for the shares, and not for the counts.", "The d shell of Ra is wide enough to take in part of the neighbours' states, so its weight in the filled states can be too high.", "The values leave out spin–orbit coupling.", "The remaining notes are on the crystal's structure and ground state.", "Nearly all the compounds of Ra from which the hull is built are copies of like elements' compounds, so a missing competing phase is likelier than usual.", "In our tests on oxides of divalent Mn or Ni, the gap in r²SCAN with a U was mostly too narrow, by up to 1.8 eV.", "r²SCAN+U can choose the wrong magnetic order, or give one to a crystal that really has none."], "structure": {"cell": {"a": 5.882, "c": 21.195}, "sites": [["Ra", "3a", 0, 0, 0], ["Ni", "9d", 0.5, 0, 0.5], ["V", "6c", 0, 0, 0.4167], ["O", "6c", 0, 0, 0.2126], ["O", "6c", 0, 0, 0.3381], ["O", "18h", 0.1625, 0.8375, 0.5578], ["H", "6c", 0, 0, 0.2589]], "relaxed_in": "r²SCAN+U (U = 2.4 eV on Ni and 1 eV on V)", "starting_structure": "a guess, made by putting other elements into another crystal's structure, with its cell estimated from like compounds, by learned potentials and a fit to DFT's volumes"}, "values": {"filled_shells": {"Ni 3d": {"electrons_per_atom": 8.2, "centre_eV": -2.65, "lower_mark_eV": -5.4, "upper_mark_eV": -0.9}, "V 3d": {"electrons_per_atom": 2.9, "centre_eV": -3.78, "lower_mark_eV": -5.2, "upper_mark_eV": -2.1}, "O 2p": {"electrons_per_atom": 5.0, "centre_eV": -3.12, "lower_mark_eV": -5.8, "upper_mark_eV": -1.1}, "H 1s": {"electrons_per_atom": 0.3, "centre_eV": -7.01, "lower_mark_eV": -7.8, "upper_mark_eV": -3.5}}, "shares_within_0.3_eV_of_the_valence_band_top_percent": {"O 2p": 60, "Ni 3d": 34, "V 3d": 2, "the rest": 3}, "shares_within_0.3_eV_of_the_conduction_band_bottom_percent": {"V 3d": 62, "O 2p": 17, "Ni 3d": 15, "Ra 6d": 1, "the rest": 5}, "shares_of_the_highest_filled_state_percent": {"O 2p": 61, "Ni 3d": 33, "V 3d": 2, "the rest": 3}, "shares_of_the_lowest_empty_state_percent": {"V 3d": 56, "Ni 3d": 29, "O 2p": 11, "Ra 6d": 1, "the rest": 3}}, "ground_state": {"method": "r²SCAN+U", "program": "our DFT code", "energy_above_hull_meV_per_atom": 0, "magnetic_order": "antiferromagnetic"}, "notes_on_the_results": {"notes": ["The remaining notes are on the crystal's structure and ground state.", "The crystal's relaxation began in space group C2/m with 18 atoms in the primitive cell, and ended within 0.03 Å of the higher symmetry of space group R-3m."]}, "run_times": {"this_property": ["Our DFT code, r²SCAN+U single point with density of states, 2 runs (36 atoms, 60 k-points, 480-point k-mesh for the density of states, spin-polarised): 8.2 to 8.3 min each on 16 vCPUs (Intel Xeon).", "Of these, the runs added for the analysis of the shells (methods run: r²SCAN+U) used 2.2 vCPU-hours.", "Of these, the runs added for the analysis of the band edges (methods run: r²SCAN+U) used 2.2 vCPU-hours.", "A calculation may also rest on runs that weren't added for it."]}}